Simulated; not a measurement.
{"formula": "C4H12AlN", "space_group": "P2_1/c", "property": "electric field gradients and quadrupole couplings", "method": {"name": "r²SCAN+rVV10", "program": "dft", "known_error": "In our tests on 74 crystals, 83 quadrupole couplings of various elements lay typically 10% from the measured ones, and within 25% four times in five, though small ones can be far off."}, "notes": ["The gradients are for atoms at rest. Vzz is the tensor's principal value of largest size. A coupling is the size of eQVzz/h, for the isotope's tabulated quadrupole moment Q (Stone, IAEA, INDC(NDS)-0833, 2021). A site's number counts its element's sites in the structure's order.", "Our tests had no ²H, and no ¹⁴N in a molecule. Where water or a CH₃, NH₃ or NH₄ group turns, a measured coupling is an average, and can be far smaller.", "The remaining notes are on the crystal's structure and ground state.", "In a crystal of molecules, the gap in r²SCAN+rVV10 was typically 35 to 45% narrower than by G₀W₀ in our tests."], "caution": "Some of these results are doubtful; see the notes after them.", "structure": {"cell": {"a": 7.145, "b": 12.754, "c": 6.946, "beta": 86.08}, "sites": [["N", "4e", 0.134, 0.0052, 0.1347], ["H", "4e", 0.0405, 0.6301, 0.7839], ["H", "4e", 0.0998, 0.6871, 0.415], ["H", "4e", 0.1373, 0.1877, 0.3518], ["H", "4e", 0.1247, 0.5322, 0.9334], ["H", "4e", 0.266, 0.5152, 0.2283], ["H", "4e", 0.2556, 0.1408, 0.0116], ["H", "4e", 0.3395, 0.6835, 0.9057], ["H", "4e", 0.3779, 0.2163, 0.3005], ["H", "4e", 0.3119, 0.1056, 0.4413], ["H", "4e", 0.369, 0.6674, 0.653], ["H", "4e", 0.4188, 0.0547, 0.1036], ["H", "4e", 0.4549, 0.571, 0.8086], ["Al", "4e", 0.1167, 0.5636, 0.3851], ["C", "4e", 0.1513, 0.5715, 0.7944], ["C", "4e", 0.2756, 0.1528, 0.3181], ["C", "4e", 0.2792, 0.0891, 0.1332], ["C", "4e", 0.3404, 0.6258, 0.7897]], "relaxed_in": "r²SCAN+rVV10", "starting_structure": "a measured one from the Crystallography Open Database"}, "values": {"sites": {"N": {"Vzz_1e21_V_per_m2": -6.91, "asymmetry": 0.86, "isotope": "14N", "quadrupole_coupling_size_MHz": 3.41, "highest_NQR_line_MHz": 3.29}, "H1": {"Vzz_1e21_V_per_m2": 2.68, "asymmetry": 0.07, "isotope": "2H", "quadrupole_coupling_size_MHz": 0.185, "highest_NQR_line_MHz": 0.142}, "H2": {"Vzz_1e21_V_per_m2": 0.99, "asymmetry": 0.02, "isotope": "2H", "quadrupole_coupling_size_MHz": 0.069, "highest_NQR_line_MHz": 0.052}, "H3": {"Vzz_1e21_V_per_m2": 2.74, "asymmetry": 0.03, "isotope": "2H", "quadrupole_coupling_size_MHz": 0.189, "highest_NQR_line_MHz": 0.143}, "H4": {"Vzz_1e21_V_per_m2": 2.68, "asymmetry": 0.05, "isotope": "2H", "quadrupole_coupling_size_MHz": 0.185, "highest_NQR_line_MHz": 0.141}, "H5": {"Vzz_1e21_V_per_m2": 0.99, "asymmetry": 0.03, "isotope": "2H", "quadrupole_coupling_size_MHz": 0.068, "highest_NQR_line_MHz": 0.052}, "H6": {"Vzz_1e21_V_per_m2": 2.7, "asymmetry": 0.08, "isotope": "2H", "quadrupole_coupling_size_MHz": 0.186, "highest_NQR_line_MHz": 0.143}, "H7": {"Vzz_1e21_V_per_m2": 2.83, "asymmetry": 0.03, "isotope": "2H", "quadrupole_coupling_size_MHz": 0.195, "highest_NQR_line_MHz": 0.148}, "H8": {"Vzz_1e21_V_per_m2": 2.81, "asymmetry": 0.03, "isotope": "2H", "quadrupole_coupling_size_MHz": 0.195, "highest_NQR_line_MHz": 0.147}, "H9": {"Vzz_1e21_V_per_m2": 2.78, "asymmetry": 0.03, "isotope": "2H", "quadrupole_coupling_size_MHz": 0.192, "highest_NQR_line_MHz": 0.145}, "H10": {"Vzz_1e21_V_per_m2": 2.78, "asymmetry": 0.03, "isotope": "2H", "quadrupole_coupling_size_MHz": 0.192, "highest_NQR_line_MHz": 0.146}, "H11": {"Vzz_1e21_V_per_m2": 2.68, "asymmetry": 0.06, "isotope": "2H", "quadrupole_coupling_size_MHz": 0.185, "highest_NQR_line_MHz": 0.142}, "H12": {"Vzz_1e21_V_per_m2": 2.76, "asymmetry": 0.03, "isotope": "2H", "quadrupole_coupling_size_MHz": 0.191, "highest_NQR_line_MHz": 0.144}, "Al": {"Vzz_1e21_V_per_m2": -3.89, "asymmetry": 0.84, "Vzz_axis": "at 29° to the line to its nearest atom, an H", "isotope": "27Al", "quadrupole_coupling_size_MHz": 13.8, "highest_NQR_line_MHz": 3.75}, "C1": {"Vzz_1e21_V_per_m2": 2.76, "asymmetry": 0.24}, "C2": {"Vzz_1e21_V_per_m2": 0.54, "asymmetry": 0.39}, "C3": {"Vzz_1e21_V_per_m2": 2.64, "asymmetry": 0.22}, "C4": {"Vzz_1e21_V_per_m2": 0.56, "asymmetry": 0.69}}}, "ground_state": {"method": "r²SCAN+rVV10", "program": "dft", "energy_above_hull_meV_per_atom": 216, "magnetic_order": "none"}, "notes_on_the_results": {"notes": ["By Löwdin's projections, Al's p orbital along the axis of Vzz holds 0.71 electrons, and the two across it 0.38 each on average. These counts move charge from anions to cations, so they compare only between sites with like neighbours, and to about 0.03 electron. In our tests such counts followed large changes of a gradient, but not always those of about 10%.", "Where the asymmetry is near 1, Vzz's sign and axis say little.", "The remaining notes are on the crystal's structure and ground state.", "Its volume ends 10% smaller than in the measured structure from which it began. The calculation leaves out thermal and zero-point expansion."]}, "run_times": {"this_property": ["r²SCAN+rVV10 single point with electric field gradients (72 atoms, 64 k-points): 19 s on 16 vCPUs (AMD EPYC).", "r²SCAN+rVV10 single point (72 atoms, 64 k-points): 33 s on 16 vCPUs (AMD EPYC).", "Together these used 14 vCPU-minutes."]}}